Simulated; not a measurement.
{"formula": "YAg2GaS4", "space_group": "P1", "property": "effective masses", "method": {"name": "r²SCAN without spin–orbit coupling or phonons, as the bare bands' conductivity masses, averaged over each edge's carriers at 300 K", "program": "The DFT code and BoltzTraP2 26.3.1", "known_error": "In our tests against HSE06 with spin–orbit coupling, r²SCAN's mean masses were 8% off for the electrons of 12 semiconductors and 13% off for the holes of nine, which were mostly too light."}, "notes": ["A carrier's mass is the harmonic mean over directions.", "The distance to the next band is the least at one k-point, among the states within 0.1 eV of the edge.", "The remaining notes are on the crystal's structure and ground state.", "r²SCAN puts Cu's and Ag's filled d levels too high, so such a compound's gap is typically 0.6 to 1.1 eV too narrow, and can close."], "values": {"electron_mass_mₑ": 0.34, "electron_masses_by_direction_mₑ": {"at 14° from [101]": 0.31, "at 18° from [11−1]": 0.33, "at 25° from [011]": 0.37}, "electron_density_of_states_mass_mₑ": 0.32, "effective_density_of_conduction_states_at_300_K_per_cm3": 4.6e+18, "conduction_bottom_at": "Γ", "distance_to_the_next_conduction_band_eV": 0.86, "hole_mass_mₑ": 1.3, "hole_masses_by_direction_mₑ": {"at 7° from a": 0.67, "at 13° from [01−1]": 1.7, "at 19° from [111]": 6.2}, "hole_density_of_states_mass_mₑ": 1.5, "effective_density_of_valence_states_at_300_K_per_cm3": 4.7e+19, "valence_top_at": "Γ", "distance_to_the_next_valence_band_eV": 0.33}, "structure": {"cell": {"a": 7.535, "b": 7.786, "c": 7.801, "alpha": 103.25, "beta": 109.99, "gamma": 112.96}, "sites": [["Ag", "1a", 0, 0, 0], ["Ag", "1a", 0.2212, 0.9388, 0.4368], ["Ag", "1a", 0.4782, 0.1818, 0.1636], ["Ag", "1a", 0.7244, 0.4127, 0.9578], ["Y", "1a", 0.3793, 0.5927, 0.9736], ["Y", "1a", 0.8565, 0.0787, 0.4417], ["Ga", "1a", 0.4332, 0.5495, 0.5205], ["Ga", "1a", 0.9695, 0.5799, 0.5732], ["S", "1a", 0.2873, 0.372, 0.1832], ["S", "1a", 0.3479, 0.3088, 0.6533], ["S", "1a", 0.3521, 0.7784, 0.6914], ["S", "1a", 0.4241, 0.8868, 0.2559], ["S", "1a", 0.812, 0.7776, 0.6268], ["S", "1a", 0.8255, 0.7899, 0.1558], ["S", "1a", 0.8793, 0.3556, 0.2738], ["S", "1a", 0.929, 0.3911, 0.7578]], "relaxed_in": "r²SCAN", "starting_structure": "a calculated one from the Alexandria database"}, "ground_state": {"method": "r²SCAN", "program": "dft", "energy_above_hull_meV_per_atom": 92, "magnetic_order": "none"}, "run_times": {"this_property": ["r²SCAN single point with band energies, 5 runs (16 atoms, 3×3×3 k-mesh): from 18 s (bands at 92 k-points) to 36 s (bands at 320 k-points) on 16 vCPUs (AMD EPYC), summing to 2.5 min.", "BoltzTraP2, band interpolation and Boltzmann transport (16 atoms, 3 bands, 629 irreducible k-points): 6 s on 4 vCPUs (Intel Xeon).", "Together these used 40 vCPU-minutes."]}}